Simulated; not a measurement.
{"formula": "KNiAsO4·H2O", "space_group": "Pmn2_1", "property": "orbital make-up of the electronic states", "method": {"name": "r²SCAN+U (U = 2.4 eV on Ni), with Löwdin's projections of the states", "program": "our DFT code", "known_error": "In our tests on eleven compounds of Cr to Ni, VASP's U, which acts on other orbitals than our DFT code's, gave the d states 1 to 9 points more of the valence edge, in one made the lowest empty state another band's, and moved the d states' centre up by up to 0.4 eV and the anion's p down by up to 0.6 in the five where those were compared, while another choice of orbitals often changes a share by 10 to 60% of itself."}, "notes": ["Our DFT code projects the states on free atoms' orbitals, made orthogonal by Löwdin's method, and our own script averages over energy, so counts and shares are approximate.", "A shell's centre is the mean energy of the middle 80% of its filled states, over all its element's atoms, and its marks are the means around their 10% and 90% points. Its count includes its share of the bonds, so a formally empty shell has one too.", "What a shell has below the lowest energy that is counted, as in the 2s bands of N, O and F, is left out, so its count can be short.", "Energies are from the valence-band top, and states are counted down to −12 eV, or −17 for K 3p and As 4s. A shell may have gaps between its marks, so its centre is a mean and needn't be a level. Weight in a distant band can pull a mark far out, and the centre too.", "The U lowers the filled states of the shell that it acts on and raises the empty ones, so these figures depend on its size.", "The shares of the highest filled and the lowest empty state are means over any states that are degenerate with them. Those within 0.3 eV can differ, since a flatter band nearby can outweigh that state.", "The rest of the states lies in shells that aren't named, such as most elements' outer s, or in no orbital, as between the atoms. At the lowest empty state it is so large that the named shells are a poor description. Most metals' empty p shells aren't projected on, so their neighbours' counts and shares take in part of that weight.", "The remaining notes are on the crystal's structure and ground state.", "In our tests on oxides of divalent Mn or Ni, the gap in r²SCAN with a U was mostly too narrow, by up to 1.8 eV.", "r²SCAN+U can choose the wrong magnetic order, or give one to a crystal that really has none."], "values": {"filled_shells": {"K 3p": {"electrons_per_atom": 6.0, "centre_eV": -11.55, "lower_mark_eV": -11.7, "upper_mark_eV": -11.4}, "Ni 3d": {"electrons_per_atom": 8.2, "centre_eV": -2.21, "lower_mark_eV": -4.8, "upper_mark_eV": -0.5}, "H 1s": {"electrons_per_atom": 0.4, "centre_eV": -7.49, "lower_mark_eV": -8.3, "upper_mark_eV": -4.3}, "As 4s": {"electrons_per_atom": 0.5, "centre_eV": -8.28, "lower_mark_eV": -8.4, "upper_mark_eV": -6.5}, "As 4p": {"electrons_per_atom": 1.2, "centre_eV": -4.54, "lower_mark_eV": -5.8, "upper_mark_eV": -2.2}, "O 2p": {"electrons_per_atom": 5.1, "centre_eV": -2.79, "lower_mark_eV": -6.7, "upper_mark_eV": -0.6}}, "shares_within_0.3_eV_of_the_valence_band_top_percent": {"O 2p": 71, "Ni 3d": 26, "the rest": 2}, "shares_within_0.3_eV_of_the_conduction_band_bottom_percent": {"Ni 3d": 75, "O 2p": 9, "As 4s": 3, "As 4p": 2, "the rest": 11}, "shares_of_the_highest_filled_state_percent": {"O 2p": 75, "Ni 3d": 23, "the rest": 2}, "shares_of_the_lowest_empty_state_percent": {"O 2p": 12, "As 4s": 11, "H 1s": 4, "Ni 3d": 1, "the rest": 72}}, "structure": {"cell": {"a": 5.641, "b": 8.417, "c": 4.838}, "sites": [["K", "2a", 0, 0.0471, 0], ["Ni", "2a", 0, 0.4864, 0.1337], ["H", "4b", 0.1381, 0.3103, 0.5373], ["As", "2a", 0, 0.7126, 0.5623], ["O", "2a", 0, 0.2956, 0.4178], ["O", "2a", 0, 0.6882, 0.9071], ["O", "2a", 0, 0.9068, 0.4947], ["O", "4b", 0.2344, 0.6171, 0.4061]], "relaxed_in": "r²SCAN+U (U = 2.4 eV on Ni)", "starting_structure": "a calculated one from the Open Quantum Materials Database"}, "ground_state": {"method": "r²SCAN+U", "program": "our DFT code", "energy_above_hull_meV_per_atom": 3, "magnetic_order": "antiferromagnetic"}, "notes_on_the_results": {"notes": ["The highest energy at which K 3p holds most of the states is −11.40 eV, and the next band begins 2.95 eV above that."]}, "run_times": {"this_property": ["Our DFT code, r²SCAN+U single point with density of states (20 atoms, 75 k-points, 840-point k-mesh for the density of states, spin-polarised): 3.2 min on 16 vCPUs (Intel Xeon)."]}}